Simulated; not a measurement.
{"formula": "Y6AsTe2Se3", "space_group": "C2/m", "property": "plasma frequency and Fermi velocity", "method": {"name": "r²SCAN+rVV10", "program": "The DFT code and BoltzTraP2 26.3.1", "known_error": "In our tests on 28 metals, its plasma frequencies missed the measured ones by 13% in the median and were mostly too high, most of all in the magnets Fe and FeSn, at 1.7 and 2.6 times the measured."}, "notes": ["BoltzTraP2 interpolated the bands from 1550 irreducible k-points. The sums over the Fermi surface are at 300 K, without spin–orbit coupling. The plasma frequency is Drude's, unscreened. All electrons are taken to have one mean free path λ, which isn't calculated. Correlations that make electrons heavier are left out."], "values": {"plasma_frequency_eV": 2.92, "rms_fermi_velocity_1e5_m_per_s": 4.63, "resistivity_times_mean_free_path_1e-16_ohm_m2": 28.5, "lowest_plasma_frequency_eV": 2.84, "highest_plasma_frequency_eV": 2.99, "resistivity_times_mean_free_path_along_best_axis_1e-16_ohm_m2": 27.3, "resistivity_times_mean_free_path_along_worst_axis_1e-16_ohm_m2": 30.6}, "structure": {"cell": {"a": 7.243, "b": 12.566, "c": 7.166, "beta": 109.62}, "sites": [["Y", "4i", 0.2129, 0, 0.7261], ["Y", "8j", 0.2388, 0.1528, 0.2622], ["As", "2a", 0, 0, 0], ["Te", "4g", 0, 0.3363, 0], ["Se", "2d", 0, 0.5, 0.5], ["Se", "4h", 0, 0.1792, 0.5]], "relaxed_in": "r²SCAN+rVV10", "starting_structure": "a calculated one from the Alexandria database"}, "ground_state": {"method": "r²SCAN+rVV10", "program": "dft", "energy_above_hull_meV_per_atom": 37, "magnetic_order": "none"}, "notes_on_the_results": {"notes": ["The plasma frequency is 2.99 eV at 11° from the normal to the bc plane, 2.91 along b and 2.84 at 11° from c, with a root mean square of 2.92. On their own k-mesh, these sums have 0.39 states per eV and atom at the Fermi level.", "The resistivity times λ is 27.3 × 10⁻¹⁶ Ω m² at 17° from the normal to the bc plane, 27.7 along b and 30.6 at 17° from c, with a harmonic mean of 28.5."]}, "run_times": {"this_property": ["r²SCAN+rVV10 single point with band energies, 7 runs (12 atoms, 180 k-points): from 18 s (bands at 88 k-points) to 77 s (bands at 1,550 k-points) on 16 vCPUs (AMD EPYC), summing to 4.0 min.", "BoltzTraP2, band interpolation and Boltzmann transport, 4 runs (12 atoms, 6 bands): from 3 s (88 irreducible k-points) to 9 s (1,550 irreducible k-points) on 4 vCPUs (Intel Xeon), summing to 19 s.", "Together these used 66 vCPU-minutes."]}}